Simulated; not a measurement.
{"formula": "Pt5CuZn4", "space_group": "P4/mmm", "property": "relaxed structure and formation energy", "method": {"name": "r²SCAN", "program": "our DFT code", "known_error": "On alloys and other crystals with few anions or none in our tests, it missed measured formation enthalpies by 0.05 eV per atom and volumes by 1.5% on average. Its competing phases and elements may have used any of our builds. Put on one zero, their energies agreed within 0.13 meV per atom in nine of ten, but about one magnetic run in fifty ended in another state."}, "notes": ["A learned potential took the relaxation's first steps, and DFT finished it. No distortion of lower symmetry was looked for, except any that an order of spins or orbitals brings, so the crystal may be unstable against one.", "The values with spin–orbit coupling rest on a further run, with no atom moved. All the others leave it out. In our tests on six compounds, our DFT code and VASP differed by 0.01 eV per atom on average in the coupling's effect on the formation energy.", "The hull is built from a list of measured and predicted phases of these elements, in the same method. Most of those were relaxed by a learned potential and then loosely by DFT, which in a few left the potential's cell as it was.", "In our tests the cohesive energies of 22 transition metals missed by 0.4 eV per atom on average, and a compound carries its elements' errors in proportion.", "The states at the Fermi level are averaged over about 0.1 eV.", "A label such as Pt1 counts that element's sites, in the structure's order.", "The formation energy is relative to fcc Pt, fcc Cu and hcp Zn.", "Our list of phases has no other structure of this formula, so none was compared."], "structure": {"cell": {"a": 2.852, "c": 17.206}, "sites": [["Pt", "1a", 0, 0, 0], ["Pt", "2g", 0, 0, 0.2015], ["Pt", "2g", 0, 0, 0.4015], ["Cu", "1d", 0.5, 0.5, 0.5], ["Zn", "2h", 0.5, 0.5, 0.101], ["Zn", "2h", 0.5, 0.5, 0.3033]], "relaxed_in": "r²SCAN", "before_relaxation": {"source": "a calculated one from the Alexandria database", "space_group": "P4/mmm", "cell": {"a": 2.882, "c": 17.445}, "sites": [["Pt", "1a", 0, 0, 0], ["Pt", "2g", 0, 0, 0.2019], ["Pt", "2g", 0, 0, 0.4021], ["Cu", "1d", 0.5, 0.5, 0.5], ["Zn", "2h", 0.5, 0.5, 0.1011], ["Zn", "2h", 0.5, 0.5, 0.3034]]}}, "values": {"formation_energy_eV_per_atom": -0.545, "energy_above_hull_meV_per_atom": 8, "cohesive_energy_eV_per_atom": 4.36, "band_gap_eV": 0.0, "states_at_fermi_level_per_eV_per_atom": 0.26, "unenhanced_sommerfeld_coefficient_mJ_per_K2_per_mol_of_atoms": 0.6, "density_g_per_cm3": 15.43, "volume_Å3_per_atom": 13.99, "magnetic_order": "none", "formation_energy_with_spin_orbit_eV_per_atom": -0.513, "band_gap_with_spin_orbit_eV": 0.0, "states_at_fermi_level_with_spin_orbit_per_eV_per_atom": 0.27, "dimensions_of_bonding": 3, "is_polar": false, "nearest_neighbours_Å": {"Pt–Cu": 2.63, "Pt–Zn": 2.63}, "neighbours": {"Pt1": "8 Zn at 2.66 Å and 4 Pt at 2.85 Å [cuboctahedron]", "Pt2": "8 Zn (4 at 2.66 and 4 at 2.67 Å) and 4 Pt at 2.85 Å [cuboctahedron]", "Pt3": "4 Zn at 2.63 Å, 4 Cu at 2.63 Å and 4 Pt at 2.85 Å [cuboctahedron]", "Cu": "8 Pt at 2.63 Å and 4 Cu at 2.85 Å [cuboctahedron]", "Zn1": "8 Pt at 2.66 Å and 4 Zn at 2.85 Å [cuboctahedron]", "Zn2": "8 Pt (4 at 2.63 and 4 at 2.67 Å) and 4 Zn at 2.85 Å [cuboctahedron]"}, "shortest_distances_of_other_pairs_Å": {"Cu–Zn": 3.38}, "lowest_mixture_of_other_formulas": [{"formula": "Pt6CuZn5", "space_group": "Immm", "share_of_atoms": 0.6, "formation_energy_eV_per_atom": -0.568, "structure_is_from": "Alexandria"}, {"formula": "Pt4CuZn3", "space_group": "I4/mmm", "share_of_atoms": 0.4, "formation_energy_eV_per_atom": -0.532, "structure_is_from": "Alexandria"}], "energy_above_that_mixture_meV_per_atom": 8}, "notes_on_the_results": {"notes": ["The relaxed crystal is itself among the listed phases, one from Alexandria.", "No lower state came from starting with parallel spins."]}, "run_times": {"relaxation_and_ground_state": ["The learned potential PET-MAD, first guess at the structure, which DFT may not use (10 atoms): 9 s on 4 vCPUs (AMD EPYC).", "Our DFT code, r²SCAN single point, 5 runs (10 atoms): from 10 s (64 k-points, spin-polarised) to 21 s (576 k-points) on 4 vCPUs (AMD EPYC), summing to 82 s.", "Our DFT code, r²SCAN relaxation (10 atoms, 324 k-points, 6 steps): 10 s on 16 vCPUs (AMD EPYC).", "Our DFT code, r²SCAN single point with band energies (10 atoms, 392 k-points, bands at 175 k-points): 12 s on 16 vCPUs (AMD EPYC).", "Our DFT code, r²SCAN single point with density of states (10 atoms, 162 k-points, 1,296-point k-mesh for the density of states): 26 s on 4 vCPUs (AMD EPYC).", "Our DFT code, r²SCAN+SOC single point with density of states (10 atoms, 162 k-points, 1,296-point k-mesh for the density of states): 27 s on 16 vCPUs (AMD EPYC).", "Together these used 21 vCPU-minutes."]}}